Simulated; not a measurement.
{"formula": "LiZnN", "space_group": "F-43m", "property": "relaxed structure and ground state", "method": {"name": "PBE0", "program": "dft", "in_general": "The crystal is relaxed with density functional theory in a plane-wave PAW code, using PBE0, a hybrid functional with a quarter of exact exchange, with spin. DFT starts from a learned potential's guess (PET-MAD or PET-OMat) where that lies near the starting structure, and from the starting structure too where the guess goes far. A few collinear magnetic orders are tried wherever a moment survives, and the relaxation keeps the starting symmetry unless such an order lowers it. All this is at 0 K, for perfectly ordered crystals, without zero-point energy, spin–orbit coupling, a Hubbard U or long-range dispersion forces. Here r²SCAN relaxes each crystal first and searches its magnetic orders. PBE0 then relaxes it again on a coarser k-mesh, and its energy is corrected to the usual mesh by the change that r²SCAN shows between the two. In HSE06, where we tested it, that leaves an error of about 2 meV per atom in an insulator, and up to 20 in a metal. Where both functionals give a crystal no moments and a gap of over 0.15 eV, and r²SCAN shows that the coarser mesh displaces its structure, that is corrected in the same way."}, "structure": {"cell": {"a": 4.866}, "sites": [["Li", "4a", 0, 0, 0], ["Zn", "4b", 0.5, 0.5, 0.5], ["N", "4c", 0.25, 0.25, 0.25]], "relaxed_in": "PBE0", "starting_structure": "a measured one from the Crystallography Open Database", "before_relaxation": {"space_group": "F-43m", "cell": {"a": 4.877}, "sites": [["Li", "4a", 0, 0, 0], ["Zn", "4b", 0.5, 0.5, 0.5], ["N", "4c", 0.25, 0.25, 0.25]]}}, "values": {"volume_Å3_per_atom": 9.6, "density_g_per_cm3": 4.98, "formation_energy_eV_per_atom": -0.31, "band_gap_eV": 2.55, "least_direct_gap_eV": 2.55, "magnetic_order": "none"}, "measured": ["Measured at an unlisted temperature: a = 4.877 Å (Juza and Hund, Naturwissenschaften 33, 121, 1946; COD 1528616). Cells that old were often given in kX units, and so may be 0.2% too short. The relaxed volume is 0.7% smaller."], "notes_on_the_results": {"notes": ["Relaxed LiZnN: space group F-43m, 3 atoms in the primitive cell, 9.60 Å³ per atom, 4.98 g/cm³", "Neighbours: Li has 4 N at 2.11 Å and 6 Zn at 2.43 Å [LiN₄ tetrahedron]. Zn has 4 N at 2.11 Å and 6 Li at 2.43 Å [ZnN₄ tetrahedron]. N has 4 Li at 2.11 Å and 4 Zn at 2.11 Å [NLi₄Zn₄ cube]. The shortest Li–Li distance is 3.44 Å and Zn–Zn 3.44 Å.", "Formation energy: −0.310 eV per atom, from bcc Li (space group Im-3m), hcp Zn (space group P6_3/mmc) and N₂ molecules.", "Magnetism: no moments.", "r²SCAN had relaxed the crystal to 9.59 Å³ per atom.", "Band gap (PBE0): 2.55 eV, direct, at Γ. On this structure r²SCAN's gap is 1.05 eV, and direct."]}, "run_times": {"this_calculation": ["r²SCAN single point, 4 runs (3 atoms): from 3 s (11×11×11 k-mesh) to 10 s (12×12×12 k-mesh) on 4 vCPUs, summing to 25 s.", "r²SCAN relaxation (3 atoms, 7×7×7 k-mesh, 5 steps): 4 s on 4 vCPUs (Intel Xeon).", "PBE0 relaxation (3 atoms, 6×6×6 k-mesh, 4 steps): 9 s on 16 vCPUs (Intel Xeon).", "r²SCAN single point with band energies, 2 runs (3 atoms, 7×7×7 k-mesh): 3 s (bands at 72 k-points) and 3 s (bands at 2 k-points) on 4 vCPUs (AMD EPYC).", "PBE0 single point (3 atoms, 8×8×8 k-mesh): 5 s on 16 vCPUs (AMD EPYC).", "Together these used 6.1 vCPU-minutes."]}}